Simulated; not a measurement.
{"material": "amorphous Tm₂O₃ on monolayer MoSe₂", "family": "amorphous insulators on monolayer channels", "design": {"channel": "MoSe2", "host": "Tm", "guest": null, "share": 0.4, "nitrogen": 0}, "what": "one periodic stack of amorphous Tm₂O₃ and monolayer MoSe₂, with two interfaces", "formula": "Mo12Tm46H8O73Se24", "method": "A stack is periodic, with one perfect trigonal prismatic sheet of 12 formula units between the two faces of a film of the insulator. The film was melted and quenched alone by the learned potential PET-MAD, with every mass set to 25 u, and four hydrogens on each face, which extra anions balance (two H₂O in an oxide). Restraints kept it within 21 Å, the anions apart, and each hydrogen on an anion near its face. That potential, with D3's dispersion, laid the sheet on the film and set the stack's height. Then r²SCAN+rVV10 relaxed its atoms for up to about eight steps at Γ, and r²SCAN at one other k-point lined up the sheet and the film's middle by the potentials at their atoms. The insulator's edges are medians over 6 cells of the glass alone, which PET-MAD quenched and r²SCAN relaxed. They are from PBE0 with 1/ε∞ of exact exchange, in one snapshot of PET-MAD's zero-point and 300 K vibrations. The sheet is cut from the 2H crystal, as r²SCAN+rVV10 relaxes that. Its edges are the free sheet's in HSE06, each moved as spin–orbit coupling moves r²SCAN's. The code is our DFT code, but for the crystal, the spin–orbit shifts and the glass's ε∞, which are VASP's.", "check_against_measurements": {"summary": "This method failed its check, against 20 barriers for holes by photoemission on MoS₂ and WS₂ of one or more layers. A change of insulator was 1.31 eV off (root mean square), where 0.5 was allowed and predicting no change gives 1.28. The values were 1.0 eV off, and the worst, one each of TiO₂ and ZnO, 2.5 eV. Three changes of channel on silica were 0.95 eV off, against 0.57. Six conduction edges by internal photoemission were from 0.4 eV too low to 1.4 eV too high. These figures are from before hydrogen was tethered to the anions in the melt. The channel's gap, which the barrier for electrons subtracts, is unchecked, as are the density, the permittivity and the bonds.", "properties": {}}, "known_limit": "Where our DFT code holds a lanthanide's 4f shell in the core, it uses pslibrary's PAW files with an added f projector. That projector was set by agreement with VASP, so a repeat in VASP isn't wholly independent.", "caveats": ["The barriers rest on the dipoles of the film's faces, which the potential and the assumed amount of hydrogen set, and the standard errors leave that out. The potential feels no long-range field, and nothing keeps a film unpolarised. So a stack's barriers are for the film's middle, between faces whose own can differ by 2 eV. An insulator that is grown on a sheet may meet it quite differently, and its screening of the sheet's gap isn't included.", "A stack has a gap if r²SCAN gives it over 0.3 eV at its one k-point. The others are averaged in, and the mean is unsound if they are the majority.", "The learned potential treated Tm as Lu. DFT has Tm with its 4f shell in the core, so the edges leave out any 4f levels.", "By our own rule, a cell is partly crystallised if its cations' strongest Bragg peak is over half a perfect crystal's. Glassy ones have 0.15 to 0.4 of it, and some lie between.", "The hybrid's gaps of these glasses can miss those of real films by about 2 eV either way. Silica's is 9.9 eV against a measured 8.9 (Afanas'ev and Stesmans, 2000).", "The quick quench leaves defects in some films, such as molecules of water, or silicon with under four anions."], "this_stack": {"electron_barrier_ev": 3.027, "hole_barrier_ev": 0.829, "r2scan_gap_at_one_k_point_ev": 1.564}, "mean_of_all_stacks": {"electron_barrier_ev": 2.892, "hole_barrier_ev": 0.966, "percent_with_a_gap": 100.0}, "partly_crystallised": false, "strongest_bragg_peak_of_the_cations": 0.239, "closest_pair_across_without_hydrogen": {"atoms": "Se–O", "angstrom": 2.91}, "hydrogens_on_no_anion": 0, "oxygens_with_two_or_more_hydrogens": 0, "quench_ps": 15.3, "structure_from_learned_potential": {"lattice_angstrom": [[11.46, 0.0, 0.0], [-5.73, 9.924, 0.0], [0.0, 0.0, 24.28]], "sites_fractional": [["Mo", 0.1348, 0.6276, 0.0657], ["Se", 0.8008, 0.2935, 0.9985], ["Se", 0.8046, 0.2958, 0.133], ["Mo", 0.3007, 0.9596, 0.0658], ["Se", 0.9686, 0.6284, 0.9973], ["Se", 0.9683, 0.6276, 0.1344], ["Mo", 0.1359, 0.1273, 0.0662], ["Se", 0.8023, 0.7954, 0.9986], ["Se", 0.802, 0.7925, 0.1354], ["Mo", 0.3024, 0.4617, 0.0661], ["Se", 0.9624, 0.1226, 0.0007], ["Se", 0.9699, 0.1287, 0.1349], ["Mo", 0.4668, 0.7929, 0.0673], ["Se", 0.1354, 0.4605, 0.9978], ["Se", 0.1362, 0.4622, 0.1341], ["Mo", 0.4692, 0.2952, 0.0664], ["Se", 0.1351, 0.9613, 0.9977], ["Se", 0.1352, 0.9611, 0.1341], ["Mo", 0.6354, 0.6296, 0.066], ["Se", 0.3031, 0.2943, 0.9984], ["Se", 0.3021, 0.2948, 0.1343], ["Mo", 0.7988, 0.9575, 0.0685], ["Se", 0.4684, 0.6288, 0.9981], ["Se", 0.4681, 0.627, 0.1347], ["Mo", 0.635, 0.1259, 0.0671], ["Se", 0.3023, 0.794, 0.9979], ["Se", 0.2993, 0.7936, 0.1343], ["Mo", 0.8027, 0.4631, 0.0657], ["Se", 0.4706, 0.1281, 0.9983], ["Se", 0.4665, 0.1262, 0.1341], ["Mo", 0.9688, 0.7943, 0.0662], ["Se", 0.6351, 0.4622, 0.9981], ["Se", 0.6358, 0.4641, 0.1331], ["Mo", 0.9702, 0.2956, 0.0662], ["Se", 0.634, 0.9578, 0.0005], ["Se", 0.6333, 0.9599, 0.1365], ["O", 0.8192, 0.6666, 0.6318], ["O", 0.3731, 0.2407, 0.6222], ["O", 0.0982, 0.171, 0.6362], ["Tm", 0.2922, 0.7301, 0.6203], ["O", 0.7373, 0.0974, 0.6749], ["O", 0.2898, 0.1771, 0.7543], ["O", 0.2358, 0.8702, 0.5794], ["O", 0.2395, 0.5261, 0.6346], ["Tm", 0.8777, 0.0451, 0.3815], ["Tm", 0.6247, 0.2227, 0.8655], ["O", 0.851, 0.6963, 0.7619], ["Tm", 0.5773, 0.1065, 0.6304], ["O", 0.4225, 0.6917, 0.8574], ["O", 0.3554, 0.9533, 0.4247], ["O", 0.0829, 0.9295, 0.6768], ["Tm", 0.8921, 0.3611, 0.3827], ["O", 0.811, 0.5102, 0.3827], ["Tm", 0.4758, 0.3124, 0.7014], ["O", 0.0047, 0.9664, 0.3593], ["O", 0.5391, 0.3046, 0.3311], ["Tm", 0.4427, 0.61, 0.4828], ["O", 0.896, 0.7162, 0.4728], ["Tm", 0.8734, 0.1029, 0.8727], ["O", 0.5687, 0.4705, 0.7684], ["O", 0.092, 0.2203, 0.8916], ["O", 0.7318, 0.6552, 0.3184], ["Tm", 0.2012, 0.014, 0.3751], ["O", 0.7583, 0.242, 0.5778], ["Tm", 0.843, 0.8708, 0.7947], ["O", 0.6682, 0.0722, 0.8879], ["O", 0.6716, 0.9107, 0.3341], ["O", 0.8762, 0.4107, 0.2966], ["O", 0.3097, 0.3754, 0.8415], ["O", 0.9531, 0.0758, 0.4632], ["O", 0.4883, 0.1068, 0.5504], ["Tm", 0.8503, 0.8801, 0.4969], ["O", 0.6455, 0.728, 0.5276], ["Tm", 0.2778, 0.3732, 0.6108], ["O", 0.0001, 0.2536, 0.3599], ["O", 0.9125, 0.2824, 0.8345], ["Tm", 0.2241, 0.7291, 0.4006], ["O", 0.057, 0.2855, 0.7436], ["Tm", 0.7741, 0.4725, 0.7767], ["O", 0.8701, 0.3959, 0.4739], ["O", 0.4681, 0.121, 0.6935], ["Tm", 0.8955, 0.7506, 0.3785], ["O", 0.0345, 0.0475, 0.8109], ["O", 0.4224, 0.4543, 0.5442], ["O", 0.077, 0.3199, 0.5496], ["O", 0.0145, 0.5677, 0.5747], ["O", 0.2387, 0.444, 0.4627], ["O", 0.7397, 0.4416, 0.867], ["O", 0.5771, 0.549, 0.436], ["Tm", 0.1249, 0.3854, 0.8262], ["Tm", 0.0501, 0.755, 0.7257], ["Tm", 0.8235, 0.4465, 0.6172], ["Tm", 0.1098, 0.4843, 0.7027], ["O", 0.766, 0.8836, 0.8721], ["Tm", 0.916, 0.1992, 0.6094], ["O", 0.7582, 0.0235, 0.787], ["Tm", 0.8865, 0.8814, 0.6318], ["O", 0.6737, 0.2528, 0.7823], ["Tm", 0.0421, 0.7444, 0.5368], ["Tm", 0.5948, 0.8922, 0.8433], ["Tm", 0.5884, 0.6889, 0.3637], ["Tm", 0.6757, 0.6277, 0.7061], ["O", 0.4148, 0.1352, 0.8486], ["O", 0.2716, 0.5403, 0.766], ["O", 0.3957, 0.7306, 0.5423], ["Tm", 0.2015, 0.4026, 0.3767], ["Tm", 0.6831, 0.1946, 0.4929], ["Tm", 0.3758, 0.9077, 0.509], ["O", 0.1025, 0.7994, 0.3693], ["O", 0.0079, 0.9056, 0.5595], ["O", 0.1013, 0.516, 0.3969], ["Tm", 0.2021, 0.0401, 0.6035], ["O", 0.7347, 0.1516, 0.409], ["Tm", 0.143, 0.2254, 0.4867], ["Tm", 0.0836, 0.1109, 0.723], ["O", 0.656, 0.7704, 0.6443], ["Tm", 0.4744, 0.1464, 0.2754], ["O", 0.4846, 0.4912, 0.6607], ["Tm", 0.3857, 0.0362, 0.7698], ["O", 0.1545, 0.5784, 0.8605], ["O", 0.6178, 0.7411, 0.7669], ["O", 0.2655, 0.0785, 0.2913], ["O", 0.2495, 0.1472, 0.5249], ["O", 0.5663, 0.2945, 0.4595], ["O", 0.4364, 0.7402, 0.4095], ["Tm", 0.2445, 0.1718, 0.8415], ["Tm", 0.2699, 0.7194, 0.7912], ["Tm", 0.4599, 0.2761, 0.5372], ["O", 0.195, 0.8603, 0.7862], ["O", 0.4664, 0.8959, 0.7759], ["Tm", 0.6086, 0.8683, 0.5696], ["Tm", 0.5472, 0.9681, 0.3917], ["Tm", 0.4474, 0.5476, 0.8], ["O", 0.4045, 0.49, 0.35], ["O", 0.2059, 0.7098, 0.7003], ["Tm", 0.4574, 0.3581, 0.3955], ["O", 0.6759, 0.4476, 0.5555], ["O", 0.4956, 0.8922, 0.6377], ["Tm", 0.6378, 0.9011, 0.7094], ["Tm", 0.0763, 0.4854, 0.5024], ["Tm", 0.7211, 0.4678, 0.3019], ["O", 0.8656, 0.9486, 0.7107], ["O", 0.2476, 0.2254, 0.4075], ["O", 0.64, 0.3136, 0.2344], ["O", 0.1733, 0.7108, 0.4837], ["O", 0.4922, 0.0053, 0.3153], ["O", 0.9226, 0.355, 0.6653], ["O", 0.6974, 0.4282, 0.688], ["Tm", 0.8349, 0.2221, 0.749], ["Tm", 0.6144, 0.5817, 0.5888], ["O", 0.5891, 0.9742, 0.4963], ["O", 0.8235, 0.9923, 0.5743], ["Tm", 0.7422, 0.5008, 0.4656], ["O", 0.7642, 0.8286, 0.4146], ["O", 0.9793, 0.5389, 0.7535], ["H", 0.1927, 0.077, 0.2712], ["H", 0.6957, 0.3123, 0.2051], ["H", 0.8816, 0.359, 0.2668], ["H", 0.641, 0.9386, 0.3023], ["H", 0.7526, 0.5031, 0.8963], ["H", 0.137, 0.2735, 0.9236], ["H", 0.3603, 0.6533, 0.8877], ["H", 0.0769, 0.5728, 0.8782]]}, "structure_after_r2scan": {"lattice_angstrom": [[11.46, 0.0, 0.0], [-5.73, 9.924, 0.0], [0.0, 0.0, 24.28]], "sites_fractional": [["Mo", 0.0968, 0.5832, 0.0672], ["Se", 0.7627, 0.2503, 0.9982], ["Se", 0.7671, 0.2492, 0.1331], ["Mo", 0.264, 0.9161, 0.0676], ["Se", 0.9308, 0.5834, 0.9984], ["Se", 0.9294, 0.5824, 0.1359], ["Mo", 0.097, 0.0816, 0.0665], ["Se", 0.7639, 0.7491, 0.9976], ["Se", 0.7628, 0.7484, 0.1354], ["Mo", 0.2642, 0.4158, 0.0667], ["Se", 0.9275, 0.0788, 0.9984], ["Se", 0.9301, 0.0823, 0.1346], ["Mo", 0.4293, 0.7484, 0.0675], ["Se", 0.0985, 0.4188, 0.9983], ["Se", 0.0967, 0.4149, 0.1349], ["Mo", 0.4324, 0.2495, 0.0676], ["Se", 0.0978, 0.9153, 0.9982], ["Se", 0.0965, 0.9161, 0.1356], ["Mo", 0.5967, 0.5832, 0.0661], ["Se", 0.267, 0.2483, 0.9992], ["Se", 0.2636, 0.2486, 0.1353], ["Mo", 0.7618, 0.9138, 0.0668], ["Se", 0.4297, 0.5829, 0.998], ["Se", 0.4303, 0.5817, 0.1354], ["Mo", 0.5974, 0.081, 0.0668], ["Se", 0.2636, 0.75, 0.9988], ["Se", 0.2629, 0.7488, 0.1361], ["Mo", 0.7639, 0.4172, 0.0669], ["Se", 0.4313, 0.082, 0.9988], ["Se", 0.4324, 0.0829, 0.1363], ["Mo", 0.9302, 0.7494, 0.067], ["Se", 0.5968, 0.4156, 0.9981], ["Se", 0.5977, 0.4192, 0.1349], ["Mo", 0.9318, 0.2493, 0.0654], ["Se", 0.5949, 0.9131, 0.9984], ["Se", 0.5969, 0.9148, 0.1358], ["O", 0.8354, 0.68, 0.6316], ["O", 0.3848, 0.2561, 0.6218], ["O", 0.1047, 0.185, 0.6384], ["Tm", 0.2972, 0.7386, 0.6192], ["O", 0.7456, 0.1044, 0.675], ["O", 0.3008, 0.1925, 0.757], ["O", 0.2444, 0.8829, 0.5789], ["O", 0.2504, 0.5367, 0.6356], ["Tm", 0.8891, 0.0604, 0.3785], ["Tm", 0.6445, 0.2342, 0.866], ["O", 0.8624, 0.705, 0.7627], ["Tm", 0.5858, 0.1183, 0.6311], ["O", 0.4248, 0.6982, 0.8587], ["O", 0.3645, 0.9657, 0.4232], ["O", 0.0952, 0.9465, 0.677], ["Tm", 0.9028, 0.3759, 0.3824], ["O", 0.8184, 0.5218, 0.3806], ["Tm", 0.4855, 0.3257, 0.7015], ["O", 0.0197, 0.9828, 0.3576], ["O", 0.5502, 0.322, 0.3262], ["Tm", 0.4538, 0.6246, 0.4818], ["O", 0.9083, 0.732, 0.4709], ["Tm", 0.8803, 0.1095, 0.8717], ["O", 0.5801, 0.4828, 0.7693], ["O", 0.0943, 0.2301, 0.8956], ["O", 0.7448, 0.6709, 0.3156], ["Tm", 0.2156, 0.0285, 0.3724], ["O", 0.7687, 0.2552, 0.5777], ["Tm", 0.8522, 0.8769, 0.7967], ["O", 0.6744, 0.0741, 0.8919], ["O", 0.6805, 0.9257, 0.3323], ["O", 0.8994, 0.435, 0.2946], ["O", 0.3155, 0.389, 0.8464], ["O", 0.9628, 0.0896, 0.4604], ["O", 0.4983, 0.1202, 0.5502], ["Tm", 0.8605, 0.8947, 0.4957], ["O", 0.656, 0.7428, 0.5267], ["Tm", 0.284, 0.3832, 0.6083], ["O", 0.0117, 0.2705, 0.3558], ["O", 0.9102, 0.2919, 0.8374], ["Tm", 0.2341, 0.7417, 0.3995], ["O", 0.0603, 0.2939, 0.7475], ["Tm", 0.7852, 0.4831, 0.7759], ["O", 0.881, 0.4119, 0.473], ["O", 0.4718, 0.1305, 0.6933], ["Tm", 0.9081, 0.7663, 0.3769], ["O", 0.0423, 0.0599, 0.8136], ["O", 0.4359, 0.4697, 0.5435], ["O", 0.0909, 0.3345, 0.5489], ["O", 0.0327, 0.5819, 0.5764], ["O", 0.2518, 0.4574, 0.4612], ["O", 0.7561, 0.4546, 0.8679], ["O", 0.5904, 0.5666, 0.4332], ["Tm", 0.1267, 0.3953, 0.8283], ["Tm", 0.0622, 0.7703, 0.7246], ["Tm", 0.8362, 0.4611, 0.6172], ["Tm", 0.1178, 0.493, 0.7031], ["O", 0.7729, 0.8885, 0.8747], ["Tm", 0.927, 0.2123, 0.6083], ["O", 0.7662, 0.0316, 0.7892], ["Tm", 0.8974, 0.8963, 0.6319], ["O", 0.6748, 0.2571, 0.7819], ["Tm", 0.0494, 0.756, 0.5378], ["Tm", 0.6004, 0.8953, 0.8445], ["Tm", 0.5999, 0.7046, 0.3615], ["Tm", 0.6873, 0.6415, 0.7064], ["O", 0.43, 0.1506, 0.8524], ["O", 0.2751, 0.547, 0.7678], ["O", 0.4048, 0.7434, 0.5411], ["Tm", 0.2144, 0.4161, 0.3746], ["Tm", 0.6941, 0.2102, 0.4928], ["Tm", 0.3843, 0.9208, 0.5082], ["O", 0.115, 0.8136, 0.3661], ["O", 0.0198, 0.9215, 0.5589], ["O", 0.1116, 0.5272, 0.3987], ["Tm", 0.2156, 0.0535, 0.6037], ["O", 0.749, 0.1666, 0.4083], ["Tm", 0.1534, 0.2385, 0.4841], ["Tm", 0.0921, 0.1214, 0.7246], ["O", 0.6676, 0.7836, 0.644], ["Tm", 0.4876, 0.1603, 0.2722], ["O", 0.4975, 0.5055, 0.6614], ["Tm", 0.4034, 0.053, 0.772], ["O", 0.1589, 0.5901, 0.8626], ["O", 0.6269, 0.7516, 0.7695], ["O", 0.2764, 0.0897, 0.2869], ["O", 0.2596, 0.1655, 0.5258], ["O", 0.577, 0.3101, 0.4581], ["O", 0.4471, 0.7537, 0.4082], ["Tm", 0.2558, 0.1851, 0.8431], ["Tm", 0.2757, 0.7301, 0.7911], ["Tm", 0.4716, 0.2913, 0.5368], ["O", 0.2081, 0.8761, 0.7857], ["O", 0.4753, 0.9048, 0.7768], ["Tm", 0.6183, 0.8831, 0.5689], ["Tm", 0.5591, 0.9821, 0.3928], ["Tm", 0.4527, 0.5552, 0.7999], ["O", 0.4177, 0.5052, 0.3466], ["O", 0.2152, 0.7201, 0.7005], ["Tm", 0.4717, 0.3742, 0.3931], ["O", 0.6896, 0.4631, 0.5542], ["O", 0.5027, 0.9031, 0.6374], ["Tm", 0.6428, 0.9086, 0.7098], ["Tm", 0.0889, 0.5002, 0.5011], ["Tm", 0.7372, 0.4847, 0.3001], ["O", 0.8745, 0.9543, 0.7134], ["O", 0.2595, 0.2414, 0.4044], ["O", 0.668, 0.318, 0.2317], ["O", 0.1816, 0.7251, 0.483], ["O", 0.5043, 0.0215, 0.3147], ["O", 0.9283, 0.3632, 0.6667], ["O", 0.7083, 0.4385, 0.6884], ["Tm", 0.8402, 0.2285, 0.7488], ["Tm", 0.6254, 0.5966, 0.5886], ["O", 0.5975, 0.9883, 0.4936], ["O", 0.8337, 0.0063, 0.5732], ["Tm", 0.7524, 0.5174, 0.4646], ["O", 0.7776, 0.8444, 0.4117], ["O", 0.994, 0.5521, 0.7559], ["H", 0.2013, 0.0907, 0.2699], ["H", 0.7449, 0.3054, 0.231], ["H", 0.9478, 0.4096, 0.2696], ["H", 0.6458, 0.9556, 0.3023], ["H", 0.7515, 0.5194, 0.8914], ["H", 0.148, 0.2926, 0.9239], ["H", 0.3538, 0.6536, 0.8855], ["H", 0.0732, 0.5806, 0.8726]]}, "definitions": "The barrier for holes is the channel's valence edge less the insulator's, and that for electrons is the insulator's conduction edge less the channel's. By our own rule, the glass's valence edge passes over one filled level for every 20 anions, which in oxides usually puts it 0.2 to 0.7 eV under the highest, and with nitrogen can put it further. Its conduction edge passes over up to as many empty levels that are spread over fewer than ten atoms.", "run_times": ["r²SCAN and HSE06 on the channel in our DFT code, 2 runs (3 to 12 atoms): 10 to 58 s each on 16 vCPUs (AMD EPYC).", "melt, quench and vibrations of the glass with PET-MAD, 6 runs (100 atoms): 1,040 to 2,305 s each on 4 vCPUs (AMD EPYC, Intel Xeon).", "r²SCAN relaxation of the glass in our DFT code, 6 runs (100 atoms): 101 to 878 s each on 16 vCPUs (AMD EPYC, Intel Xeon).", "levels of the glass in our DFT code, once with HSE06 and twice with dielectric-dependent PBE0, 6 runs (100 atoms): 205 to 472 s each on 16 vCPUs (AMD EPYC, Intel Xeon).", "melt and quench of the film with PET-MAD, 16 runs (127 atoms): 1,389 to 2,762 s each on 4 vCPUs (AMD EPYC).", "relaxation of the sheet on the film with PET-MAD and D3, 16 runs (163 atoms): 242 to 741 s each on 4 vCPUs (AMD EPYC, Intel Xeon).", "r²SCAN+rVV10 relaxation of the stack in our DFT code, 16 runs (163 atoms): 78 to 341 s each on 16 vCPUs (AMD EPYC, Intel Xeon)."]}